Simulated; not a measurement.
{"reaction": "Sc(triaz)3 → Sc(triaz)2 + triaz", "what": "Loss of triaz from tris(1,3-diisopropyltriazenido)scandium as a radical, in the gas", "ligands": {"triaz": "1,3-diisopropyltriazenido"}, "about": "Each species is calculated as one uncharged molecule in vacuum, in its lowest form found, whatever its form in a real solid, liquid or vapour. Molecules are chosen to fill series, and some have never been made.", "series": ["Loss of triaz from M(triaz)3 as a radical, in the gas", "Loss of X from ScX3 as a radical, in the gas"], "method": {"program": "The DFT code, in Gaussian basis sets, with all electrons and scalar relativity (X2C).", "structures": "Shapes, conformers and spins were searched with the learned potential OrbMol-v2. The lowest few of each spin were then relaxed in PBE0-D3(BJ), which also gave the harmonic vibrations. That used x2c-TZVPPall on C and H, and the energies' basis on other atoms.", "energies": "Single points on those structures, each with a search for lower electronic states, in x2c-TZVPPall (quadruple zeta from K on) with added diffuse functions, and with no counterpoise correction. Open shells are unrestricted, and so is a singlet where that lowers it. Each species has the spin that is lowest in ωB97M-V, which is the main method. ωB97M(2) is a double hybrid. Its second-order term can fail badly for a partly filled d shell, above all in the first row.", "thermal_terms": "An ideal gas at 1 bar, of rigid rotors with PBE0-D3(BJ)'s unscaled harmonic vibrations. The entropy of modes under about 100 cm⁻¹ is damped by Grimme's formula. Only one conformer counts, so entropies and free energies of floppy molecules are rough. All the methods share these terms, and the spin–orbit shift.", "charges_and_bond_orders": "Intrinsic charges and spin populations come from the DFT code's own form of intrinsic atomic orbitals, and bond orders are Wiberg–Mayer indices in similar orbitals.", "spin_orbit_coupling": "Only degenerate radicals' first-order lowering is counted, from their PBE0 orbitals, or for a free atom from the DFT code's built-in PBE atom."}, "check_against_measurements": "This reaction counts as unchecked, as the check had too few cases like it. On 30 measured transition metals' bond enthalpies (nearly all to F, Cl or methyl, and none of them to Zr or Hf), ωB97M-V is off by a mean of 18 kJ/mol (4.8%), and passes the marks that were set beforehand.", "check_of_the_search": "Of 139 random reactions that were searched again, with 2.5 times the effort and other random starts, 0 of 263 species and 2 of 32 saddles came out over 4 kJ/mol lower. The largest fall in a barrier was 41 kJ/mol (13%). The reaction enthalpies moved by a mean of 0.1 kJ/mol (0.04%). That leaves out 1 whose repeat hadn't ended.", "doubts": ["Some of these results are doubtful; see the notes after them."], "products_less_reactants": {"enthalpy_at_298_K_kJ_per_mol": {"ωB97M-V": 475.1, "PBE0-D3(BJ)": 436.2, "r²SCAN-D4": 409.8, "ωB97M(2)": 475.6}, "agreement": "The 4 values agree on its sign. They span 66 kJ/mol, or 14% of ωB97M-V's.", "its_parts_kJ_per_mol": {"ωB97M-V electronic energy": 488.3, "spin–orbit shift": 0.0, "PBE0-D3(BJ) zero-point energy": -14.9, "heating to 298 K": 1.7}, "PBE0-D3(BJ)_entropy_at_298_K_J_per_mol_K": 279, "ωB97M-V_Gibbs_energy_at_1_bar_kJ_per_mol": {"298 K": 392, "500 K": 333, "700 K": 275}, "D3(BJ)_dispersion's_part_of_PBE0's_value_kJ_per_mol": 58.7}, "the_broken_bond_in_PBE0-D3(BJ)": {"ligand": "triaz", "binds": "by 2 of its 2 possible donor atoms", "distances_Å": {"Sc–N": [2.193, 2.193]}, "sum_of_those_bonds'_orders": 0.88, "ligand's_intrinsic_charge_e": -0.43, "ligand's_Bader_charge_e": -0.71, "electronic_energy_to_part_the_unrelaxed_fragments_kJ_per_mol": 505, "their_relaxation_afterwards_kJ_per_mol": {"the rest": -27, "the ligand": -28}}, "ceilings_on_the_rate": {"method": "A rough ceiling, as no path was searched: the equilibrium constant, times the rate at which the two products would rejoin if every collision of hard spheres 5 Å across did so, and at most kT/h. A barrier to rejoining, a change of spin or the need to line up makes the real rate lower, perhaps by powers of ten. It's the forward rate alone, in the high-pressure limit, so a small molecule at a reactor's pressure can be far slower, and a surface far faster. The rates aren't checked against measurements, and an error of 10 kJ/mol changes one 8-fold at 300 °C. The methods share their entropies, whose error can be tenfold too, and isn't in the spread.", "200 °C": {"log10_of_the_rate_per_s": {"ωB97M-V": -28.1, "PBE0-D3(BJ)": -23.8, "r²SCAN-D4": -20.9, "ωB97M(2)": -28.1}, "spread_across_methods_in_powers_of_ten": 7.3, "in_ωB97M-V": {"set_by": "the products' parting", "ΔH_kJ_per_mol": 474, "log10_of_the_prefactor_of_exp(−ΔH/RT)_per_s": 24.2}}, "300 °C": {"log10_of_the_rate_per_s": {"ωB97M-V": -18.9, "PBE0-D3(BJ)": -15.3, "r²SCAN-D4": -12.9, "ωB97M(2)": -18.9}, "spread_across_methods_in_powers_of_ten": 6.0, "in_ωB97M-V": {"set_by": "the products' parting", "ΔH_kJ_per_mol": 473, "log10_of_the_prefactor_of_exp(−ΔH/RT)_per_s": 24.2}}, "400 °C": {"log10_of_the_rate_per_s": {"ωB97M-V": -12.4, "PBE0-D3(BJ)": -9.4, "r²SCAN-D4": -7.4, "ωB97M(2)": -12.5}, "spread_across_methods_in_powers_of_ten": 5.1, "in_ωB97M-V": {"set_by": "the products' parting", "ΔH_kJ_per_mol": 471, "log10_of_the_prefactor_of_exp(−ΔH/RT)_per_s": 24.2}}}, "species": [{"species": "Sc(triaz)3", "name": "tris(1,3-diisopropyltriazenido)scandium", "formula": "C18H42N9Sc", "spin": "singlet", "starts_relaxed": {"by the learned potential": 72, "by DFT, until clearly higher": 2}, "in_PBE0-D3(BJ)": {"bonds_to_the_centre": [{"ligand": "triaz", "count": 3, "binds": "by 2 of its 2 possible donor atoms", "distances_Å": {"Sc–N": [2.193, 2.193]}, "sum_of_those_bonds'_orders": 0.88, "ligand's_intrinsic_charge_e": -0.43}], "angles_degrees": {"N–Sc–N": [58, 100, 103, 153]}, "centre's_charge_e": {"intrinsic": 1.27, "Bader": 2.12}, "dipole_moment_D": 0.0, "highest_filled_level_eV": -6.14, "orbital_gap_eV": 4.9, "zero_point_energy_kJ_per_mol": 1608.9, "entropy_at_298_K_J_per_mol_K": 880, "strongest_harmonic_infrared_bands_[cm⁻¹,km/mol]": [[373, 266], [1394, 423], [1398, 682], [1419, 338], [3130, 559]], "atoms_Å": "Sc 0.000 0.000 0.000; C -0.601 -3.651 -1.739; C -1.752 -2.806 -1.216; C -2.539 -2.175 -2.352; N -1.242 -1.776 -0.334; N -1.572 -1.914 0.906; N -1.042 -1.002 1.649; C -1.423 -1.062 3.046; C -0.183 -1.141 3.921; C -2.276 0.147 3.398; H -0.079 -4.142 -0.917; H 0.120 -3.022 -2.268; H -0.961 -4.416 -2.429; H -2.420 -3.437 -0.619; H -3.376 -1.588 -1.969; H -1.898 -1.516 -2.940; H -2.935 -2.943 -3.020; H -2.017 -1.973 3.178; H -0.458 -1.193 4.976; H 0.440 -0.255 3.778; H 0.412 -2.021 3.676; H -1.727 1.070 3.196; H -2.551 0.135 4.455; H -3.190 0.159 2.802; C 3.420 -1.038 1.981; C 2.998 -1.720 0.690; C 2.468 -3.122 0.951; N 1.986 -0.931 0.020; N 2.268 -0.614 -1.199; N 1.307 0.038 -1.760; C 1.583 0.482 -3.111; C 0.504 -0.021 -4.055; C 1.685 2.000 -3.142; H 2.568 -0.939 2.656; H 4.188 -1.622 2.492; H 3.819 -0.042 1.783; H 3.858 -1.781 0.014; H 2.222 -3.620 0.012; H 3.207 -3.726 1.481; H 1.560 -3.077 1.558; H 2.548 0.051 -3.400; H -0.472 0.373 -3.763; H 0.452 -1.111 -4.042; H 0.705 0.303 -5.078; H 2.499 2.344 -2.503; H 1.865 2.358 -4.158; H 0.757 2.449 -2.779; C -2.697 1.917 -2.397; C -2.636 2.160 -0.899; C -3.802 1.499 -0.180; N -1.385 1.661 -0.366; N -0.694 2.528 0.293; N 0.378 2.010 0.791; C 1.233 2.946 1.493; C 1.490 2.456 2.908; C 2.533 3.130 0.724; H -3.634 2.295 -2.811; H -2.643 0.847 -2.612; H -1.870 2.412 -2.908; H -2.659 3.239 -0.706; H -3.776 1.728 0.886; H -4.755 1.842 -0.586; H -3.750 0.413 -0.294; H 0.699 3.902 1.532; H 1.995 1.487 2.890; H 0.555 2.346 3.459; H 2.129 3.157 3.449; H 2.338 3.535 -0.270; H 3.204 3.811 1.251; H 3.041 2.170 0.604"}}, {"species": "Sc(triaz)2", "name": "bis(1,3-diisopropyltriazenido)scandium", "formula": "C12H28N6Sc", "spin": "doublet", "⟨S²⟩_in_ωB97M-V": 0.755, "starts_relaxed": {"by the learned potential": 52, "by DFT, until clearly higher": 3}, "in_PBE0-D3(BJ)": {"bonds_to_the_centre": [{"ligand": "triaz", "count": 1, "binds": "by 2 of its 2 possible donor atoms", "distances_Å": {"Sc–N": [2.173, 2.187]}, "sum_of_those_bonds'_orders": 0.88, "ligand's_intrinsic_charge_e": -0.42}, {"ligand": "triaz", "count": 1, "binds": "by 2 of its 2 possible donor atoms", "distances_Å": {"Sc–N": [1.964, 1.966]}, "sum_of_those_bonds'_orders": 1.75, "ligand's_intrinsic_charge_e": -0.75}], "angles_degrees": {"N–Sc–N": [59, 70, 132, 133, 137, 139]}, "centre's_charge_e": {"intrinsic": 1.17, "Bader": 1.96}, "centre's_intrinsic_spin_population": 0.1, "dipole_moment_D": 3.05, "highest_filled_level_eV": -3.72, "orbital_gap_eV": 2.48, "zero_point_energy_kJ_per_mol": 1064.9, "entropy_at_298_K_J_per_mol_K": 720, "strongest_harmonic_infrared_bands_[cm⁻¹,km/mol]": [[1248, 245], [1355, 272], [1392, 482], [3041, 164], [3131, 177]], "atoms_Å": "Sc 0.000 0.000 0.000; C 0.030 -3.680 1.716; C 0.988 -3.319 0.592; C 2.405 -3.121 1.107; N 0.535 -2.106 -0.060; N 0.223 -2.236 -1.307; N -0.187 -1.140 -1.857; C -0.544 -1.258 -3.258; C 0.377 -0.388 -4.097; C -2.002 -0.872 -3.446; H -0.014 -2.873 2.453; H 0.358 -4.586 2.228; H -0.977 -3.845 1.331; H 0.981 -4.114 -0.161; H 2.438 -2.297 1.825; H 3.087 -2.887 0.288; H 2.763 -4.021 1.609; H -0.407 -2.308 -3.539; H 0.287 0.661 -3.802; H 1.418 -0.689 -3.971; H 0.122 -0.463 -5.156; H -2.656 -1.518 -2.858; H -2.291 -0.952 -4.496; H -2.169 0.161 -3.130; C -2.165 1.228 3.426; C -2.388 1.316 1.923; C -3.475 0.363 1.464; N -1.182 1.019 1.192; N -0.202 1.985 1.362; N 0.930 1.602 0.658; C 2.016 2.538 0.805; C 3.093 2.187 -0.203; C 2.560 2.541 2.227; H -3.066 1.516 3.972; H -1.350 1.888 3.723; H -1.901 0.205 3.708; H -2.691 2.344 1.681; H -3.188 -0.671 1.676; H -4.413 0.563 1.985; H -3.653 0.457 0.390; H 1.635 3.544 0.583; H 3.477 1.180 -0.015; H 3.931 2.883 -0.133; H 2.703 2.221 -1.222; H 1.759 2.751 2.935; H 3.339 3.298 2.345; H 2.986 1.564 2.469"}}, {"species": "triaz", "name": "the neutral radical of the 1,3-diisopropyltriazenido ligand", "formula": "C6H14N3", "smiles": "CC(C)[N]N=NC(C)C", "spin": "doublet", "⟨S²⟩_in_ωB97M-V": 0.764}], "notes_on_the_results": {"doubts": ["Without the double hybrid the functionals' values of the reaction energy still span 65 kJ/mol, and no CCSD(T) decides between them."]}, "run_times": ["search over shapes, conformers and spins, with the learned potential OrbMol-v2, 3 runs (23 to 70 atoms): 96 to 2,926 s each on 4 vCPUs (AMD EPYC).", "PBE0-D3(BJ) relaxations and vibrations, in the DFT code (70 atoms): 102 s on one H200.", "single points in four functionals, with PBE0's charges and bond orders, in the DFT code (70 atoms): 60 s on one H200.", "PBE0-D3(BJ) relaxations and vibrations, in the DFT code (47 atoms): 2,432 s on 32 vCPUs (Intel Xeon).", "single points in four functionals, with PBE0's charges and bond orders, in the DFT code (47 atoms): 419 s on 32 vCPUs (AMD EPYC).", "PBE0-D3(BJ) relaxations and vibrations, in the DFT code (23 atoms): 204 s on 8 vCPUs (AMD EPYC).", "single points in four functionals, with PBE0's charges and bond orders, in the DFT code (23 atoms): 75 s on 8 vCPUs (AMD EPYC).", "PBE0-D3(BJ) single points of the two unrelaxed fragments, in the DFT code (47 atoms): 41 s on 32 vCPUs (AMD EPYC)."]}